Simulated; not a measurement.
{"formula": "Pr3Tl", "space_group": "Pm-3m", "property": "phonon-limited electrical resistivity", "method": {"name": "An attempt at harmonic phonons and their coupling to each spin's electrons by linear response in PBEsol, without spin–orbit coupling", "program": "our DFT code", "known_error": "It leaves out magnons and disorder of the spins, and in our tests it gave 0.24 to 0.79 times the measured resistivities of seven magnets that are ordered at 300 K, and Fe's current a polarisation of 21%, against 77% measured in a film (arXiv:2412.20531), but no crystal in those tests has 4f moments."}, "notes": ["It's in PBEsol since we don't run r²SCAN's linear response on magnets.", "The remaining notes are on the crystal's structure and ground state.", "Pr is calculated as trivalent, with its 4f electrons held in the core, so their moment and levels are left out. Its PAW file is pslibrary's, regenerated with an added f projector that was set by agreement with VASP.", "The ground state's values with spin–orbit coupling are our DFT code's without it, plus the changes that VASP finds in r²SCAN, since our DFT code can't add it with our PAW files that hold 4f electrons in the core."], "caution": "The crystal's structure or ground state is in some doubt; see the notes after the results.", "values": {"resistivity_300K_microohm_cm": null}, "structure": {"cell": {"a": 5.028}, "sites": [["Pr", "3c", 0, 0.5, 0.5], ["Tl", "1a", 0, 0, 0]], "relaxed_in": "r²SCAN", "starting_structure": "a measured one from the Crystallography Open Database"}, "measured": ["The measured Curie temperature is 11.6 K (quoted by Fanelli et al., Physica B: Condensed Matter, 2008). The calculation holds the 4f electrons of Pr in the core, and so leaves out their moments."], "ground_state": {"method": "r²SCAN", "program": "our DFT code", "energy_above_hull_meV_per_atom": 7, "magnetic_order_without_4f_moments": "ferromagnetic", "kind_of_order_is_decided_in_this_method": false}, "notes_on_the_results": {"notes": ["No value is given. PBEsol loses its moments, so the response would be of another state than the ground state's. Either state may be the real one.", "The remaining notes are on the crystal's structure and ground state.", "Its volume ends 6% larger than in the measured structure from which it began, which is beyond the usual error.", "Only estimates put some other structures of this formula higher, so one may still be lower. They rest partly on a stored DFT result in VASP's r²SCAN, shifted by a fit to the scale of our DFT code's r²SCAN, and partly on a structure that a learned potential relaxed, and DFT didn't.", "The magnetic order is undecided, since the lowest states are too close to rank with confidence. DFT often gives a metal weak moments, outside its 4f shells, that the real one lacks, so this one's may not be real. In the real crystal, ordered 4f spins can induce such weak moments, and set their order."]}, "run_times": {"this_property": ["Our DFT code, PBEsol single point (4 atoms, 5×5×5 k-mesh, spin-polarised): 3 s on 4 vCPUs (AMD EPYC).", "Our DFT code, PBEsol relaxation, 2 runs (4 atoms): 10 s (500 k-points, 5 steps) and 17 s (2,048 k-points, 4 steps) on 4 vCPUs (Intel Xeon).", "Our DFT code, PBEsol relaxation (4 atoms, 2,048 k-points, spin-polarised, 2 steps): 12 s on 16 vCPUs (AMD EPYC).", "Together these used 5.2 vCPU-minutes."]}}